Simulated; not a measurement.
{"formula": "Li3Ra2TaN4", "space_group": "C2/c", "property": "electric field gradients and quadrupole couplings", "method": {"name": "r²SCAN", "program": "dft", "known_error": "In our tests on 74 crystals, 83 quadrupole couplings of various elements lay typically 10% from the measured ones, and within 25% four times in five, though small ones can be far off."}, "notes": ["The gradients are for atoms at rest. Vzz is the tensor's principal value of largest size. A coupling is the size of eQVzz/h, for the isotope's tabulated quadrupole moment Q (Stone, IAEA, INDC(NDS)-0833, 2021). A site's number counts its element's sites in the structure's order.", "Spin–orbit coupling is left out, which can move the gradients at and beside Ta. In our tests it moved some heavy elements' by next to nothing, and Bi's in Bi₂Se₃ by over half.", "We haven't compared a gradient at Ra with measurement, so the known error doesn't cover it.", "The remaining notes are on the crystal's structure and ground state.", "Nearly all the compounds of Ra from which the hull is built are copies of like elements' compounds, so a missing competing phase is likelier than usual.", "The gap in r²SCAN is typically 20 to 30% too narrow, by our tests."], "values": {"sites": {"Li1": {"Vzz_1e21_V_per_m2": -0.165, "asymmetry": 0.39, "isotope": "7Li", "quadrupole_coupling_size_MHz": 0.159, "highest_NQR_line_MHz": 0.082}, "Li2": {"Vzz_1e21_V_per_m2": 0.53, "asymmetry": 0.1, "isotope": "7Li", "quadrupole_coupling_size_MHz": 0.517, "highest_NQR_line_MHz": 0.259}, "Ra": {"Vzz_1e21_V_per_m2": -25.5, "asymmetry": 0.61}, "Ta": {"Vzz_1e21_V_per_m2": -4.37, "asymmetry": 0.71, "isotope": "181Ta", "quadrupole_coupling_size_MHz": 335, "highest_NQR_line_MHz": 68.0}, "N1": {"Vzz_1e21_V_per_m2": -2.4, "asymmetry": 0.61, "Vzz_axis": "towards a neighbouring Ta", "isotope": "14N", "quadrupole_coupling_size_MHz": 1.18, "highest_NQR_line_MHz": 1.07}, "N2": {"Vzz_1e21_V_per_m2": -3.17, "asymmetry": 0.45, "Vzz_axis": "towards a neighbouring Ta", "isotope": "14N", "quadrupole_coupling_size_MHz": 1.57, "highest_NQR_line_MHz": 1.35}}}, "structure": {"cell": {"a": 11.425, "b": 5.733, "c": 11.22, "beta": 117.93}, "sites": [["Li", "4e", 0, 0.0927, 0.25], ["Li", "8f", 0.1804, 0.2217, 0.5467], ["Ra", "8f", 0.1519, 0.2708, 0.1105], ["Ta", "4e", 0, 0.6171, 0.25], ["N", "8f", 0.0745, 0.1812, 0.6614], ["N", "8f", 0.1362, 0.4119, 0.3814]], "relaxed_in": "r²SCAN", "starting_structure": "a guess, made by putting other elements into another crystal's structure, with its cell estimated from like compounds, by learned potentials and a fit to DFT's volumes"}, "ground_state": {"method": "r²SCAN", "program": "dft", "energy_above_hull_meV_per_atom": 11, "magnetic_order": "none"}, "notes_on_the_results": {"notes": ["By Löwdin's projections, N1's p orbital along the axis of Vzz holds 1.45 electrons, and the two across it 1.43 each on average; N2's p orbital along the axis of Vzz holds 1.52 electrons, and the two across it 1.45 each on average. These counts move charge from anions to cations, so they compare only between sites with like neighbours, and to about 0.03 electron. In our tests an imbalance of under 0.2 electron followed the gradient poorly."]}, "run_times": {"this_property": ["r²SCAN single point with electric field gradients (20 atoms, 128 k-points): 11 s on 16 vCPUs (Intel Xeon).", "r²SCAN single point (20 atoms, 128 k-points): 16 s on 16 vCPUs (Intel Xeon).", "Together these used 7.2 vCPU-minutes."]}}